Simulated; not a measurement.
{"material": "amorphous SiO₂/largely crystalline HfO₂ with an oxide layer of 50% B and 50% Ce", "family": "dipole layers between amorphous silica and largely crystalline hafnia", "design": {"dopant": "B", "codopant": "Ce", "share": 50}, "added_cations_1e14_per_cm2": {"B": 3.63, "Ce": 3.63}, "method": "Learned potentials made this structure. NEP89 quenched the two films, and PET-MAD relaxed them, and then, with every mass set to 25 u, melted the middle of the stack at 5000 K, held it at 3200 K for 4.5 ps, cooled it to 1400 K in 9 ps and then to 100 K, and relaxed it. r²SCAN at 500 eV (PAW, Γ point, dipole correction) then relaxed it for up to 12 steps, towards 0.12 eV/Å. Atoms tagged 0 stayed where the potentials put them, and those tagged 2 moved as one body. The undoped stacks' and crystalline oxides' values were calculated beforehand in the DFT code, with the same PAW files. A threshold shift is the vacuum step of a blank, which is the same stack with a layer of HfO₂, less this stack's.", "check_against_measurements": "This method missed its check: for six elements, differences between mean shifts were 0.32 V off, where 0.25 was allowed and predicting no change gives 0.44. That supports a large change's direction, and not its size. The other quantities are unchecked. No measured shift was compared for B. No measured shift was compared for Ce.", "limits": "There is no silicon channel, gate metal or fixed charge, and the layer was put at the interface by hand. The potentials have no explicit long-range electrostatics. PET-MAD's energies favour large dipoles more than r²SCAN's do, so it probably exaggerates differences between layers. The slab's free faces can set its gap. The melt's height is fixed by an assumed volume for each oxide, which the added thickness mostly repeats.", "note": "This is one small glass. Its step scatters from glass to glass by 0.6 to 1.2 V, depending on the layer, so only the mean of many is a prediction. A state's shares are as the DFT code divides it among the atoms, and another division would give other shares.", "zero_of_the_shifts": "The blank only adds HfO₂ to HfO₂, which should shift nothing, yet its vacuum step lies 0.26 ± 0.05 V from that of the stack with no layer, for an unknown cause. So the zero of these shifts is unsure by about that much, and those from the blank were mostly more negative than the measured ones.", "threshold_shift_of_all_cells_V": {"mean": -0.518, "standard_error": 0.064, "cells": 124, "mean_from_the_stack_with_no_layer": -0.257}, "r2SCAN": {"vacuum_step_hafnia_less_silica_eV": -0.778, "slab_gap_eV": 1.184, "highest_filled_state_shares": {"O": 0.95, "Si": 0.0, "Hf": 0.04, "B": 0.0, "Ce": 0.0}, "lowest_empty_state_shares": {"O": 0.03, "Si": 0.0, "Hf": 0.0, "B": 0.0, "Ce": 0.96}, "threshold_shift_V": -1.084, "largest_force_left_eV_per_angstrom": 0.114, "dopants": {"B": {"effective_coordination_number": 2.94, "oxygen_bond_angstrom": 1.368, "share_of_its_oxygens_on_Si": 0.17, "share_of_its_oxygens_on_Hf": 0.75}, "Ce": {"effective_coordination_number": 4.48, "oxygen_bond_angstrom": 2.211, "share_of_its_oxygens_on_Si": 0.52, "share_of_its_oxygens_on_Hf": 0.48}}, "Si_O_Si_bridges": 42, "oxygens_on_one_Si": 12, "O_O_bonds": 0}, "structure_from_the_learned_potentials": {"cell_angstrom": [10.5, 10.5, 29.0], "elements": "O O O O Si O Si O O O O O Si O O Si Si Si O Si Si O O O Si O Si O O Si O O O Si O O O O O Si Si O O Si O O O O O Si Si O O O O O O Si Si O Si O O O Si Si O O Si O O Si O Hf Hf O O O O O O O O O O O O Hf O O Hf Hf O O O Hf Hf O O Hf O Hf Hf O Hf Hf Hf Hf O O Hf O Hf O O O O O O O O O O Hf O O O O Hf Hf Hf Hf O O O O Hf O Hf O O Hf O O O B O O Ce O Ce O Ce B B O B O O O O O O O Ce O", "tags": "0100111100100001010001101111000100100000111011001000101111110001101011012121122222111221122212221112111211211122221211112111212221121222222121111111111111111111111111", "positions_angstrom": [[7.958, 3.794, 7.678], [6.144, 8.65, 10.095], [5.118, 6.359, 5.378], [9.864, 5.05, 6.127], [2.985, 9.522, 9.648], [0.909, 2.778, 9.879], [3.949, 3.246, 10.851], [5.457, 8.144, 12.591], [9.252, 0.925, 7.829], [0.346, 1.408, 5.696], [5.114, 2.141, 10.571], [6.62, 9.999, 7.692], [1.799, 3.466, 8.64], [5.679, 4.941, 7.467], [5.818, 0.955, 5.519], [0.3, 7.395, 12.092], [1.825, 1.175, 6.374], [5.056, 7.856, 11.044], [1.164, 7.209, 6.585], [4.845, 2.131, 6.07], [5.746, 4.946, 5.834], [6.464, 4.105, 9.725], [7.308, 2.221, 12.16], [1.703, 10.051, 6.379], [1.536, 1.641, 10.904], [4.782, 7.823, 15.675], [6.706, 5.518, 10.545], [4.916, 9.259, 17.537], [5.318, 7.782, 7.707], [0.31, 5.913, 7.159], [3.46, 8.271, 6.033], [2.71, 2.488, 11.658], [8.858, 8.914, 8.858], [5.643, 9.071, 8.641], [3.537, 8.412, 10.727], [2.117, 8.838, 8.458], [7.311, 4.863, 5.369], [4.976, 3.59, 5.318], [1.847, 2.175, 7.662], [2.095, 8.552, 6.86], [9.069, 7.359, 9.39], [0.598, 9.0, 12.175], [7.423, 0.772, 9.869], [9.296, 1.217, 6.2], [9.826, 6.967, 13.32], [3.254, 3.718, 9.404], [4.357, 10.012, 8.959], [9.771, 6.56, 8.184], [7.749, 6.482, 9.745], [6.4, 3.652, 8.151], [5.002, 7.804, 6.107], [8.697, 2.614, 5.624], [10.035, 7.256, 10.673], [8.28, 0.032, 5.65], [9.896, 0.116, 10.313], [5.849, 0.144, 11.994], [10.425, 4.808, 14.305], [8.765, 0.052, 9.158], [5.328, 9.674, 13.203], [1.578, 6.402, 12.216], [6.719, 10.214, 6.054], [3.318, 1.574, 5.796], [5.481, 2.404, 7.58], [0.618, 1.175, 12.15], [10.208, 10.338, 11.896], [8.514, 4.124, 6.181], [2.215, 0.319, 10.22], [6.064, 8.851, 5.43], [6.45, 1.35, 11.073], [5.281, 6.326, 10.618], [1.253, 4.799, 7.891], [3.758, 6.614, 16.232], [6.322, 2.407, 21.859], [8.925, 9.279, 19.52], [7.786, 2.404, 23.251], [3.795, 9.869, 13.634], [5.32, 3.186, 14.585], [1.068, 5.907, 21.862], [1.069, 9.412, 21.858], [1.071, 2.41, 21.868], [9.044, 9.42, 21.661], [3.833, 7.661, 23.618], [8.0, 7.605, 19.027], [0.979, 10.113, 15.265], [9.918, 1.438, 14.777], [6.639, 4.153, 23.681], [3.796, 9.421, 21.662], [8.656, 2.241, 19.574], [8.904, 2.652, 17.566], [3.831, 4.159, 23.628], [5.209, 7.655, 22.152], [7.791, 5.904, 23.25], [2.043, 3.238, 14.694], [1.394, 7.66, 23.671], [9.047, 2.408, 21.669], [5.203, 0.657, 22.151], [3.739, 3.136, 15.892], [5.188, 2.766, 17.363], [6.834, 2.908, 19.223], [10.453, 0.66, 22.153], [4.988, 0.556, 19.998], [7.978, 6.718, 16.936], [4.085, 9.282, 19.427], [6.644, 7.655, 23.677], [3.708, 6.051, 19.527], [1.178, 0.766, 18.45], [7.791, 9.409, 23.247], [4.568, 2.419, 19.295], [10.39, 0.856, 19.985], [6.929, 8.342, 16.591], [2.541, 5.907, 23.247], [6.318, 9.406, 21.862], [2.54, 2.408, 23.256], [9.079, 4.159, 23.625], [3.434, 1.19, 16.047], [1.387, 0.657, 23.68], [0.679, 1.56, 16.653], [4.65, 4.28, 20.018], [7.997, 3.255, 15.291], [0.522, 4.318, 17.175], [9.078, 0.657, 23.626], [2.692, 1.795, 19.075], [2.407, 9.722, 18.116], [9.394, 5.914, 19.472], [6.636, 0.657, 23.677], [8.588, 6.089, 15.077], [3.829, 0.66, 23.624], [1.39, 4.161, 23.682], [10.456, 7.66, 22.149], [7.059, 3.598, 17.271], [1.148, 7.837, 18.186], [10.455, 4.157, 22.157], [5.046, 7.618, 20.022], [9.046, 5.91, 21.665], [9.083, 7.661, 23.618], [3.798, 5.905, 21.665], [2.54, 9.412, 23.246], [3.796, 2.412, 21.67], [5.203, 4.154, 22.156], [10.422, 7.646, 20.041], [6.32, 5.903, 21.866], [10.054, 3.263, 15.823], [1.72, 5.656, 18.75], [3.698, 5.423, 15.111], [7.946, 5.154, 18.268], [0.378, 0.766, 15.516], [10.376, 9.481, 18.123], [7.156, 5.226, 12.077], [3.112, 9.753, 15.646], [8.864, 10.315, 12.767], [6.475, 4.819, 14.073], [9.969, 6.757, 17.588], [2.274, 4.637, 13.229], [9.657, 5.957, 14.225], [1.674, 4.625, 17.797], [4.366, 6.243, 17.671], [5.609, 8.485, 16.653], [9.928, 4.061, 20.018], [6.497, 5.321, 16.239], [2.332, 7.438, 16.462], [6.297, 10.098, 14.443], [2.596, 7.812, 19.62], [4.185, 4.374, 11.989], [2.846, 4.003, 17.506], [7.719, 1.139, 13.952], [7.889, 0.405, 19.372]]}, "structure_after_r2SCAN": {"cell_angstrom": [10.5, 10.5, 29.0], "elements": "O O O O Si O Si O O O O O Si O O Si Si Si O Si Si O O O Si O Si O O Si O O O Si O O O O O Si Si O O Si O O O O O Si Si O O O O O O Si Si O Si O O O Si Si O O Si O O Si O Hf Hf O O O O O O O O O O O O Hf O O Hf Hf O O O Hf Hf O O Hf O Hf Hf O Hf Hf Hf Hf O O Hf O Hf O O O O O O O O O O Hf O O O O Hf Hf Hf Hf O O O O Hf O Hf O O Hf O O O B O O Ce O Ce O Ce B B O B O O O O O O O Ce O", "tags": "0100111100100001010001101111000100100000111011001000101111110001101011012121122222111221122212221112111211211122221211112111212221121222222121111111111111111111111111", "positions_angstrom": [[7.958, 3.794, 7.678], [6.151, 8.638, 10.083], [5.118, 6.359, 5.378], [9.864, 5.05, 6.127], [2.985, 9.516, 9.64], [0.903, 2.782, 9.873], [3.954, 3.22, 10.821], [5.459, 8.125, 12.525], [9.252, 0.925, 7.829], [0.346, 1.408, 5.696], [5.095, 2.106, 10.508], [6.62, 9.999, 7.692], [1.799, 3.466, 8.64], [5.679, 4.941, 7.467], [5.818, 0.955, 5.519], [0.294, 7.422, 12.051], [1.825, 1.175, 6.374], [5.049, 7.821, 10.99], [1.164, 7.209, 6.585], [4.845, 2.131, 6.07], [5.746, 4.946, 5.834], [6.468, 4.087, 9.719], [7.263, 2.268, 12.111], [1.703, 10.051, 6.379], [1.523, 1.628, 10.884], [4.792, 7.675, 15.306], [6.72, 5.521, 10.488], [4.958, 9.112, 17.159], [5.318, 7.782, 7.707], [0.31, 5.913, 7.159], [3.46, 8.271, 6.033], [2.709, 2.474, 11.625], [8.858, 8.914, 8.858], [5.643, 9.071, 8.641], [3.534, 8.376, 10.686], [2.117, 8.838, 8.458], [7.311, 4.863, 5.369], [4.976, 3.59, 5.318], [1.847, 2.175, 7.662], [2.095, 8.552, 6.86], [9.06, 7.362, 9.369], [0.557, 9.025, 12.14], [7.43, 0.785, 9.831], [9.296, 1.217, 6.2], [9.828, 6.961, 13.265], [3.253, 3.727, 9.395], [4.357, 10.012, 8.959], [9.771, 6.56, 8.184], [7.727, 6.492, 9.673], [6.4, 3.652, 8.151], [5.002, 7.804, 6.107], [8.697, 2.614, 5.624], [10.022, 7.243, 10.649], [8.28, 0.032, 5.65], [9.918, 0.144, 10.266], [5.907, 0.149, 11.951], [10.402, 4.708, 14.024], [8.765, 0.051, 9.138], [5.265, 9.66, 13.077], [1.6, 6.46, 12.174], [6.719, 10.214, 6.054], [3.318, 1.574, 5.796], [5.481, 2.404, 7.58], [0.59, 1.182, 12.128], [10.164, 10.358, 11.856], [8.514, 4.124, 6.181], [2.211, 0.31, 10.211], [6.064, 8.851, 5.43], [6.457, 1.368, 11.016], [5.275, 6.294, 10.567], [1.253, 4.799, 7.891], [3.793, 6.479, 15.912], [6.425, 2.199, 21.509], [9.011, 9.094, 19.193], [7.889, 2.197, 22.902], [3.701, 9.872, 13.348], [5.281, 2.942, 14.358], [1.171, 5.699, 21.512], [1.172, 9.204, 21.509], [1.174, 2.202, 21.518], [9.147, 9.212, 21.311], [3.936, 7.453, 23.268], [8.079, 7.446, 18.672], [0.935, 9.962, 15.081], [9.837, 1.272, 14.608], [6.742, 3.945, 23.331], [3.899, 9.214, 21.312], [8.728, 2.033, 19.252], [8.908, 2.491, 17.242], [3.934, 3.951, 23.278], [5.312, 7.448, 21.802], [7.894, 5.696, 22.9], [1.947, 3.189, 14.554], [1.497, 7.452, 23.321], [9.15, 2.2, 21.319], [5.306, 0.45, 21.801], [3.722, 2.944, 15.674], [5.186, 2.623, 17.101], [6.901, 2.708, 18.942], [10.556, 0.452, 21.804], [5.085, 0.329, 19.657], [8.003, 6.579, 16.714], [4.17, 9.069, 19.081], [6.747, 7.447, 23.327], [3.745, 5.848, 19.206], [1.263, 0.585, 18.12], [7.894, 9.201, 22.898], [4.641, 2.208, 19.048], [10.485, 0.662, 19.646], [6.956, 8.162, 16.202], [2.644, 5.699, 22.898], [6.421, 9.199, 21.512], [2.642, 2.201, 22.906], [9.182, 3.951, 23.275], [3.342, 1.043, 15.829], [1.49, 0.449, 23.33], [0.687, 1.46, 16.396], [4.743, 4.104, 19.666], [7.946, 3.124, 15.018], [0.477, 4.182, 16.94], [9.181, 0.449, 23.276], [2.777, 1.608, 18.735], [2.471, 9.528, 17.78], [9.604, 5.663, 19.098], [6.739, 0.45, 23.327], [8.528, 5.869, 14.843], [3.932, 0.452, 23.274], [1.493, 3.953, 23.333], [10.559, 7.452, 21.799], [7.07, 3.454, 17.037], [1.192, 7.693, 17.86], [10.558, 3.949, 21.807], [5.119, 7.404, 19.661], [9.149, 5.702, 21.315], [9.186, 7.453, 23.268], [3.901, 5.697, 21.315], [2.643, 9.204, 22.896], [3.899, 2.204, 21.32], [5.306, 3.946, 21.806], [10.506, 7.464, 19.686], [6.423, 5.695, 21.516], [10.061, 3.138, 15.557], [1.648, 5.511, 18.5], [3.759, 5.268, 14.81], [8.052, 4.972, 17.997], [0.34, 0.623, 15.311], [10.448, 9.324, 17.788], [7.219, 5.249, 11.999], [3.095, 9.584, 15.375], [8.762, 10.306, 12.634], [6.352, 4.679, 13.88], [10.025, 6.632, 17.205], [2.207, 4.621, 13.105], [9.612, 5.847, 14.022], [1.643, 4.492, 17.541], [4.378, 6.127, 17.352], [5.643, 8.353, 16.261], [10.058, 3.824, 19.675], [6.455, 5.156, 16.021], [2.353, 7.261, 16.1], [6.102, 10.076, 14.402], [2.673, 7.626, 19.278], [4.23, 4.333, 11.962], [2.832, 3.92, 17.244], [7.605, 1.088, 13.878], [7.981, 0.212, 19.005]]}, "run_times": ["melt and quench of 2 cells with the learned potential PET-MAD, 64 runs (166 atoms): 3,548 to 6,232 s each on 4 vCPUs (AMD EPYC, Intel Xeon).", "r²SCAN relaxation, 127 runs (166 atoms): 503 to 9,206 s each on 16 vCPUs (AMD EPYC, Intel Xeon).", "HSE06 single point, 4 runs (166 atoms): 653 to 1,732 s each on 16 vCPUs (AMD EPYC, Intel Xeon)."]}